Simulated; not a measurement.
{"film": "RuSi", "face": "CsCl-type RuSi(110)", "precursor": "Ru(CO)5", "co_reactants": ["SiH4"], "about": "A calculated cycle of thermal atomic layer deposition (ALD), in growth on one face of the film itself, so it says nothing of nucleation on another material. Its values are calculated, and use a measurement only where they say so. The precursor and the process may never have been tried, and volatility wasn't calculated. * marks an adsorbed species, (g) a gas and (s) a solid. Formulas show which atoms are joined, and no multiple bonds.", "caveat": "In rev-vdW-DF2's tests of this slab with Cl, CO and an adatom, a finer k-mesh than the energies' moved an energy of adsorption by up to 0.03 eV (1.5%), a wider cell (where the site was the same) by 0.02 eV (1.1%), and more held layers by 0.04 eV (2.2%), where the percentages are of those energies' mean size. The film is taken to be this form of the crystal, though it may grow in another, or be amorphous.", "series": ["Thermal ALD on CsCl-type RuSi(110) with SiH4, in which the metal's precursor changes", "Thermal ALD on CsCl-type RuSi(110) from Ru(CO)5, in which the co-reactant changes", "Thermal ALD from Ru(CO)5 and SiH4, in which the film or its face changes"], "conditions": "Ru(CO)5 at 10 Pa for 2 s, then SiH4 at 100 Pa for 10 s, each followed by 5 s in vacuum.", "method": {"slab": "The slab was cut from the crystal at rev-vdW-DF2's lattice (a = 2.931 Å), and is 6.3 Å thick, with its lowest 50% of atoms held and Ru and Si outermost. In rev-vdW-DF2 it had the lowest surface energy of 8 endings of 5 low-index faces that aren't polar, each in its smallest cell, at chemical potentials midway between those of the film's equilibria with its two neighbouring solids.", "dft": "Plane-wave PAW DFT in our DFT code. Each adsorbed fragment and each step was calculated alone on a slab about 11 to 14 Å wide. Learned potentials proposed poses and paths, and rev-vdW-DF2 gave the structures and the adsorbates' harmonic vibrations. r²SCAN+rVV10, optB88-vdW and RPBE are single points on those. optB88-vdW is close kin to rev-vdW-DF2, so their agreement shows little. RPBE has no dispersion, and can leave a molecule unbound on those structures, which acts as a false barrier to its landing, so its kinetics means little for bulky precursors.", "network": "The steps were listed by rule: the loss of each ligand, the scissions of small fragments, chosen transfers of H and of ligands, and the ways to volatile products. A step outside that list may be faster. A metal complex or silane that any of our cycles doses is taken only in the pose in which it lands, even where a step makes it on the face. Some have a form that is lower by 0.2 to about 2 eV, so such a step can be far too slow. No step here joins C* to C2*, which can matter. ", "rates": "Harmonic transition-state theory, on the adsorbates' own modes less a saddle's lowest, with those under 50 cm⁻¹ raised to that, and ideal gases with their full entropy. There's no tunnelling, and equivalent paths count once. Diffusion and a molecule's landing in its adsorbed state are assumed to have no barrier. An atom joins or leaves a solid, with no barrier, as a bare adatom. On a flat face a lone one usually lies well above the solid, so the last ligand may leave more easily at a real step or island. A metal atom can also do so with one of the face's O, as at a kink, and in a further run with one halogen. Either can give etching, which may or may not be real. Where DFT's layers of a compound film's own elements, or of Al or Zn, gather into islands, atoms also pass straight between those and the solids, which can speed etching as well as growth, though a step's values are a lone adatom's. Other atoms first have to leave theirs.", "simulation": "Our own mean-field rate equations, with 15 sites a nm² and nothing fitted to measurements, ran from the clean face for up to 100 cycles. Residues can go on building up for thousands, so even a growth that isn't marked as still changing may later fall, or stop. By-products never return, one with a metal, Si or B but no C or H leaves no faster than its vapour pressure in that functional allows (where it isn't also a reactant, and the calculated solids and 100 Pa of O2 can make it up; RPBE's is often many powers of ten above the others', and can give false etching), and the face keeps its structure. In a cycle, residues stay on top and block the face, and a solid that their chemical potentials favour is only noted. The precursor was also run by itself, on the steps that all its cycles on this face share, and once more with its metal's carbides, nitrides, oxides and phosphides free to grow and one atomic layer of the film within reach. Any carbon of its own can also become graphite, with no barrier, in a third such run, and in no other. In those three its own O, and its N except on a nitride, are crowded as its other fragments are. No other solid has a surface of its own, so the model can miss the growth of an oxide that ends a real window. The cycles ended sooner only where they repeated exactly, or were very slow to integrate. Any others are marked as still changing if their deposit varied by over 5% plus 0.005 atoms a nm² in the last 30, unless they swing. A swing's mean can depend on the time steps. The metal and each calculated compound of the film's two elements can grow, with no barrier to nucleation or to mixing, though a bare metal atom reaches a compound only through its pure solid, and one atomic layer of the earlier film can react in each cycle, or in the whole of a reactant's run by itself. Many windows rest on that depth. Si or B that nothing takes up stays adsorbed, so its dose limits itself by assumption. Bare foreign adatoms that are under 1e-20 a site name no solid, unless the face also holds islands of them, or bare carbon chains.", "crowding": "A fragment's binding weakens as in DFT's layers of it, or of one with the same two or more atoms other than H, and steeply beyond the densest, which a small cell can make too sharp for a large ligand. Any other, and NH3, is raised by the layer's spreading pressure times its van der Waals footprint, and if it's volatile by at most its binding. Any attraction in DFT's layers is left out, unless single atoms gather into islands. A gas with a calculated vapour pressure counts as volatile above 1e-4 Pa, a sharp switch that can itself start or stop the growth. Only this cycle's own layers lend their curves, so another cycle on this face may crowd the same fragment differently. A molecule that may lie on top of the layer takes almost no room, so one that evaporates slowly can pile up past a layer. A metal complex's saddle is raised as its reactants are, and any other by the mean of its two sides. There are no hydrogen bonds between unlike species, so NH3 and H2O are hindered too much. In 5678 of our rev-vdW-DF2 calculations of a fragment or a saddle in a layer of another, made after this rule was chosen, the mean rise was 0.52 eV, and 0.80 eV by this rule, whose mean error was 0.50 eV (77% of the rises' mean size). 40% of those layers were of O, CO, Cl or F, and 75% on pure metals. A full layer can jam, since a step's products need their whole size in it, which can give a false lack of growth. Growth can be very sensitive to those sizes: making one residue 7% smaller cut one cycle's a hundredfold, and giving fragments that differ only in H their own sizes, in place of one, moved some onsets by over 200 K, in several functionals alike. The model also assumes that H crowds only H, that bare metal atoms crowd only each other, that a co-reactant's own O, N, halogen, Si, B, Al or Zn species crowd only each other (but for O beside a halide or oxide precursor), and that all the rest crowd each other. In DFT's layers those groups do crowd each other. The assumption stands in for a real layer's defects and for reactions on top of it, so the groups' amounts can add up to more than a real face holds. One further run has a single group."}, "checks_against_measurements": ["This model missed our pass mark against published processes (70% of each outcome right, and temperatures within 50 K, better than guessing their median and 75% in order). So did an earlier version, whose cases guided its changes. It ran at its own doses, on flat faces, and is fitted to no case, but wasn't built blind to any. Growth counted, self-limited or not, at any temperature that the paper tried, unless one foreign solid stayed favoured. The figures are rev-vdW-DF2's. Its new cases are too few for a pass. Of 6 processes that grew the metal, it grew it in 3, but all of those are just old cases with one more dose. In 6 that grew an oxide or a nitride, it grew no metal, but nothing else either. For 7 precursors, its temperatures of decomposition were a mean 219 K from the published ones (42% of the absolute temperature; +162 K with its sign), or 120 K (23%; +40 K) if their carbon can become graphite, against 85 K for guessing their median. Many of the published ones are only upper bounds, and one is disputed. On the old cases, which are no test of the changes, it grew the metal in 19 of the 24 that did (RPBE in 4, and rev-vdW-DF2 in 2 if every adsorbate crowds every other), and wrongly in 3 of the 11 that didn't. It was off by 78 K (16%; +58 K) in 18 lowest reported temperatures of growth, against 47 K for guessing, and by 267 K (50%; +255 K) in 8 of decomposition, or 126 K (24%; +37 K) with graphite, against 86 K. Temperatures outside 50 to 650 °C count as those ends, and without graphite 9 of the 15 precursors didn't decompose below 650 °C. Most of the processes that grew the metal burn the ligands of Ru, Rh or Ir, and none confirms the model's growth from a chloride, or of a silicide or an aluminide.", "Against the tabulated enthalpies of 26 whole reactions of 12 precursors (halides, carbonyls and RuO₄), for each molecule of precursor, the mean absolute error was 1.57 eV (47% of the mean size) in rev-vdW-DF2, 1.59 (47%) in r²SCAN+rVV10, 1.94 (57%) in optB88-vdW and 1.76 (52%) in RPBE. Every one was too far uphill in every method, so the methods' spread doesn't show this error. VASP repeated three of them in all but RPBE, and was a further 0.05 to 0.36 eV uphill (2% to 13% of the error). In rev-vdW-DF2, 93 differences between them of over 0.3 eV (5.1 on average) were 15% off, and 95% had the right sign. So rev-vdW-DF2 missed our pass mark (0.5 eV and 15%). For 3 that burn two precursors' ligands, the mean absolute error was 5.53 eV (8.9% of the mean size) in rev-vdW-DF2, 4.46 (7.1%) in r²SCAN+rVV10, 5.67 (9.1%) in optB88-vdW and 4.88 (7.8%) in RPBE. So rev-vdW-DF2 missed our pass mark (the same).", "Against 15 barriers of small molecules on Ru, Rh, Ir and NiAl, derived from measurements (three are those of functionals that match molecular beams, one of them RPBE), the mean absolute error was 0.41 eV (46% of the mean size) in rev-vdW-DF2, 0.50 (55%) in r²SCAN+rVV10, 0.35 (39%) in optB88-vdW and 0.16 (18%) in RPBE. On average rev-vdW-DF2 put the 7 from the gas 0.56 eV (77%) too low, the 5 splittings on the surface 0.29 eV (31%) too low and the 3 recombinations 0.28 eV (22%) too high. In rev-vdW-DF2, 29 differences between them of over 0.2 eV (0.87 on average) were 58% off, and 86% had the right sign. So rev-vdW-DF2 missed our pass mark (0.2 eV and 25%, with differences under 50% off and 85% right in sign). RPBE met it. Trends between faces are barely tested. No measured case had a halogen, a precursor or a large ligand, or was on Mo or a silicide.", "Against 9 binding energies of H, O and small molecules on Ru, Rh and Ir, derived from measurements, the mean absolute error was 0.33 eV (29% of the mean size) in rev-vdW-DF2, 0.49 (43%) in r²SCAN+rVV10, 0.33 (29%) in optB88-vdW and 0.29 (25%) in RPBE. In rev-vdW-DF2, all of them were too strong. RPBE's error is mostly that of NH₃ and two alkanes, which it binds too weakly or not at all. In rev-vdW-DF2, 7 differences between them of over 0.2 eV (0.61 on average) were 25% off, and 100% had the right sign. So rev-vdW-DF2 missed our pass mark (0.2 eV and 25%, with differences under 50% off and 85% right in sign). Trends between faces are barely tested. No measured case had a halogen, a precursor or a large ligand, or was on Mo or a compound."], "this_network": {"fragments": 42, "steps": {"with a saddle": 58, "with no saddle on their lowest proposed path": 2, "with an estimated top": 1}, "layers": 14}, "how_steps_are_given": "Each functional's list is the reaction energy and the barrier (electronic, in eV), and log10 of the rate constant per second at 200, 300 and 400 °C. All are for the bare face, and count from reactants that lie apart, so crowding changes them. A rate is the constant times each reactant's coverage, and a landing's is for one site at its dose's pressure. The bonds and the prefactor are rev-vdW-DF2's, and the prefactor goes with the electronic barrier at 300 °C. The lists of fastest steps rank only scissions, chosen transfers and desorption, and not additions or most other reverse steps, which may be faster.", "cycle": {"simulation": "rev-vdW-DF2's at 100 °C", "outcome": "unlimited growth, off the film's composition, with solid SiC favoured", "its last cycle's balance for each Ru atom, to two figures, without traces but with side reactions, which an endless supply of gas can make huge": "Ru(CO)5(g) + 1.5 SiH4(g) → 0.5 Ru2Si3(s) + 5 CO(g) + 3 H2(g)", "route": "One closed route along that cycle's net flows, for one unit of Ru2Si3. Others run beside it, so its net reaction needn't be the balance.", "net": {"reaction": "2 Ru(CO)5(g) + 3 SiH4(g) → Ru2Si3(s) + 10 CO(g) + 6 H2(g)", "electronic energy, and free energy at 200, 300 and 400 °C with each gas at 1 bar, in eV": {"rev-vdW-DF2": [3.23, -4.14, -5.53, -6.92], "r²SCAN+rVV10": [3.58, -3.79, -5.18, -6.57], "optB88-vdW": [3.54, -3.83, -5.22, -6.61], "RPBE": [3.37, -4.0, -5.39, -6.78]}, "agreement": "The functionals agree on the sign at 300 °C, where they differ by up to 0.35 eV, or 7% of its mean size.", "by_other_methods": {"about": "Enthalpy at 298 K, partly from measurement. The gases and the solid's free atoms are in each method, in Gaussians, with rev-vdW-DF2's vibrations. The atoms condense by their elements' measured enthalpies of sublimation (CRC Handbook, 2000), and a compound forms from its elements in rev-vdW-DF2. It has no spin–orbit coupling, whose lowering of a heavy atom would put deposition further downhill. No rate or simulation uses it. Against the tabulated enthalpies of 12 reductions of gaseous halides and oxides by H₂, the mean absolute error was 0.46 eV (20% of the mean size) in ωB97M-V, 0.55 (23%) in ωB97M(2) and 0.35 (15%) in CCSD(T). So ωB97M-V missed our pass mark (0.5 eV and 15%). On the 26 reactions by which the slabs' methods were checked, the mean absolute error was 0.72 eV (21% of the mean size) in ωB97M-V, 0.85 (25%) in ωB97M(2) and 0.32 (9.4%) in CCSD(T). On the 3 that burn ligands, the mean absolute error was 1.68 eV (2.7% of the mean size) in ωB97M-V, 1.68 (2.7%) in ωB97M(2) and 0.32 (2.1%) in CCSD(T) (on the 1 that gave a value). No scored case had Rh or Ir.", "enthalpy_at_25_°C_eV": {"CCSD(T)": -0.21, "ωB97M-V": -0.64, "ωB97M(2)": 1.06}}}, "doses": [{"dose": "Ru(CO)5", "sum": "2 Ru(CO)5(g) + 3 Si* → Ru2Si3(s) + 10 CO(g)", "steps": [{"step": "Ru(CO)5(g) → Ru(CO)5*", "times": "2", "rev-vdW-DF2": [-2.03, 0.0, 3.7, 3.7, 3.6], "r²SCAN+rVV10": [-2.21, 0.0, 3.7, 3.7, 3.6], "optB88-vdW": [-2.01, 0.0, 3.7, 3.7, 3.6], "RPBE": [-0.44, 0.0, 2.6, 2.0, 1.6]}, {"step": "Ru(CO)5* → Ru(CO)3* + 2 CO*, with no saddle by assumption", "times": "2", "note": "Many starts of Ru(CO)5* fell apart as they relaxed on the learned potential PET-MAD, so the simulation lets it split and rejoin with no saddle, beside any path that has one. DFT didn't test that.", "reaction_energy_eV": {"rev-vdW-DF2": -2.04, "r²SCAN+rVV10": -2.18, "optB88-vdW": -1.95, "RPBE": -2.06}}, {"step": "Ru(CO)3* → Ru(CO)2* + CO*", "times": "2", "rev-vdW-DF2": [-0.2, 0.63, 5.8, 7.0, 7.9], "r²SCAN+rVV10": [-0.27, 0.64, 5.7, 6.9, 7.8], "optB88-vdW": [-0.19, 0.58, 6.4, 7.5, 8.3], "RPBE": [-0.26, 0.46, 7.6, 8.5, 9.2], "bonds_at_the_saddle": "Ru–C 2.52 Å", "log10_prefactor": 12.6}, {"step": "Ru(CO)2* → Ru(CO)* + CO*", "times": "2", "rev-vdW-DF2": [0.44, 0.69, 5.6, 6.9, 7.8], "r²SCAN+rVV10": [0.44, 0.71, 5.4, 6.7, 7.6], "optB88-vdW": [0.41, 0.7, 5.5, 6.8, 7.7], "RPBE": [0.29, 0.77, 4.8, 6.2, 7.2], "bonds_at_the_saddle": "Ru–C 2.29 Å", "log10_prefactor": 13.0}, {"step": "Ru(CO)* → Ru* + CO*", "times": "2", "rev-vdW-DF2": [0.25, 0.47, 7.4, 8.2, 8.8], "r²SCAN+rVV10": [0.13, 0.52, 6.9, 7.8, 8.5], "optB88-vdW": [0.26, 0.52, 6.9, 7.8, 8.5], "RPBE": [0.28, 0.7, 5.0, 6.3, 7.1], "bonds_at_the_saddle": "Ru–C 2.37 Å", "log10_prefactor": 12.4}, {"step": "CO* → CO(g)", "times": "10", "rev-vdW-DF2": [1.77, 1.77, -2.3, 0.8, 3.0], "r²SCAN+rVV10": [1.87, 1.87, -3.4, -0.1, 2.2], "optB88-vdW": [1.72, 1.72, -1.7, 1.3, 3.4], "RPBE": [1.4, 1.4, 1.7, 4.1, 5.7], "log10_prefactor": 16.4}, {"step": "Ru* → Ru(s)", "times": "2", "reaction_energy_eV": {"rev-vdW-DF2": -1.86, "r²SCAN+rVV10": -1.65, "optB88-vdW": -1.77, "RPBE": -1.63}}, {"step": "2/3 Ru(s) + Si* → 1/3 Ru2Si3(s)", "times": "3", "reaction_energy_eV": {"rev-vdW-DF2": -1.12, "r²SCAN+rVV10": -1.31, "optB88-vdW": -1.09, "RPBE": -1.26}}]}, {"dose": "SiH4", "sum": "3 SiH4(g) → 6 H2(g) + 3 Si*", "steps": [{"step": "SiH4(g) → SiH4*", "times": "3", "rev-vdW-DF2": [-1.57, 0.0, 5.2, 5.1, 5.1], "r²SCAN+rVV10": [-1.78, 0.0, 5.2, 5.1, 5.1], "optB88-vdW": [-1.37, 0.0, 5.2, 5.1, 5.1], "RPBE": [-0.94, 0.0, 5.2, 5.1, 5.1]}, {"step": "SiH4* → SiH3* + H*, with no saddle by assumption", "times": "3", "note": "Many starts of SiH4* fell apart as they relaxed on the learned potential PET-MAD, so the simulation lets it split and rejoin with no saddle, beside any path that has one. DFT didn't test that.", "reaction_energy_eV": {"rev-vdW-DF2": 0.0, "r²SCAN+rVV10": 0.05, "optB88-vdW": -0.03, "RPBE": 0.03}}, {"step": "SiH3* → SiH2* + H*", "times": "3", "rev-vdW-DF2": [0.3, 0.61, 7.8, 8.9, 9.6], "r²SCAN+rVV10": [0.36, 0.72, 6.7, 7.9, 8.8], "optB88-vdW": [0.3, 0.64, 7.5, 8.6, 9.4], "RPBE": [0.33, 0.67, 7.2, 8.4, 9.2], "bonds_at_the_saddle": "Si–H 3.53 Å", "log10_prefactor": 14.2}, {"step": "SiH2* → SiH* + H*", "times": "3", "rev-vdW-DF2": [0.11, 0.44, 9.3, 10.0, 10.5], "r²SCAN+rVV10": [0.06, 0.43, 9.4, 10.1, 10.6], "optB88-vdW": [0.2, 0.55, 8.2, 9.1, 9.7], "RPBE": [0.21, 0.57, 8.0, 9.0, 9.6], "bonds_at_the_saddle": "Si–H 3.46 Å", "log10_prefactor": 13.9}, {"step": "SiH* → Si* + H*", "times": "3", "rev-vdW-DF2": [0.17, 0.42, 9.6, 10.3, 10.8], "r²SCAN+rVV10": [0.28, 0.58, 8.0, 9.0, 9.7], "optB88-vdW": [0.19, 0.46, 9.2, 9.9, 10.5], "RPBE": [0.26, 0.51, 8.6, 9.5, 10.1], "bonds_at_the_saddle": "Si–H 2.82 Å", "log10_prefactor": 14.0}, {"step": "2 H* → H2*", "times": "6", "rev-vdW-DF2": [0.1, 0.2, 10.9, 11.2, 11.5], "r²SCAN+rVV10": [0.07, 0.17, 11.2, 11.5, 11.7], "optB88-vdW": [0.12, 0.24, 10.4, 10.8, 11.2], "RPBE": [0.05, 0.16, 11.3, 11.6, 11.8], "bonds_at_the_saddle": "H–H 1.32 Å", "log10_prefactor": 12.9}, {"step": "H2* → H2(g)", "times": "6", "rev-vdW-DF2": [0.35, 0.35, 11.5, 12.1, 12.4], "r²SCAN+rVV10": [0.48, 0.48, 10.1, 10.9, 11.4], "optB88-vdW": [0.26, 0.26, 12.5, 12.8, 13.1], "RPBE": [0.13, 0.13, 13.0, 13.1, 13.1], "log10_prefactor": 15.1}]}]}, "competing_reactions": {"fastest_steps_of_each_reactant_and_ligand": {"Ru(CO)5*": [{"step": "Ru(CO)5* → Ru(CO)3* + 2 CO*, with no saddle by assumption", "values": "as above"}, {"step": "Ru(CO)5* → Ru(CO)4* + CO*", "note": "In DFT further bonds parted beyond its top.", "rev-vdW-DF2": [-1.64, 0.22, 10.0, 10.4, 10.7], "r²SCAN+rVV10": [-1.78, 0.21, 10.1, 10.5, 10.8], "optB88-vdW": [-1.57, 0.24, 9.8, 10.3, 10.6], "RPBE": [-1.65, 0.26, 9.6, 10.1, 10.4], "bonds_at_the_saddle": "Ru–C 2.48 Å", "log10_prefactor": 12.3}, {"step": "Ru(CO)5* → Ru(CO)5(g)", "rev-vdW-DF2": [2.03, 2.03, -2.9, 0.8, 3.3], "r²SCAN+rVV10": [2.21, 2.21, -4.7, -0.8, 2.0], "optB88-vdW": [2.01, 2.01, -2.7, 0.9, 3.4], "RPBE": [0.44, 0.44, 13.0, 13.1, 13.1], "log10_prefactor": 18.6}], "SiH4*": [{"step": "SiH4* → SiH3* + H*, with no saddle by assumption", "values": "as above"}, {"step": "SiH4* → SiH3* + H*", "rev-vdW-DF2": [0.0, 0.35, 10.1, 10.7, 11.2], "r²SCAN+rVV10": [0.05, 0.44, 9.2, 9.9, 10.5], "optB88-vdW": [-0.03, 0.36, 10.1, 10.7, 11.2], "RPBE": [0.03, 0.41, 9.6, 10.3, 10.8], "bonds_at_the_saddle": "Si–H 3.26 Å", "log10_prefactor": 13.9}, {"step": "SiH4* → SiH4(g)", "rev-vdW-DF2": [1.57, 1.57, -0.4, 2.4, 4.4], "r²SCAN+rVV10": [1.78, 1.78, -2.7, 0.5, 2.8], "optB88-vdW": [1.37, 1.37, 1.7, 4.2, 5.9], "RPBE": [0.94, 0.94, 6.3, 7.9, 9.1], "log10_prefactor": 16.2}], "CO*": [{"step": "CO* → CO(g)", "values": "as above"}, {"step": "CO* → C* + O*", "rev-vdW-DF2": [0.97, 2.82, -17.4, -12.3, -8.6], "r²SCAN+rVV10": [0.8, 2.87, -17.9, -12.6, -9.0], "optB88-vdW": [0.95, 2.78, -16.9, -11.9, -8.3], "RPBE": [1.68, 3.33, -22.9, -16.8, -12.5], "bonds_at_the_saddle": "C–O 1.84 Å", "log10_prefactor": 12.5}]}, "the_precursor_alone": {"about": "One dose and purge of the precursor on the clean face at 400 °C, in rev-vdW-DF2's simulation.", "gases_given_off_less_taken_up_per_nm2": {"CO(g)": 650000, "Ru(CO)5(g)": -130000}, "left_on_each_nm2": {}, "one_of_its_routes": "Ru(CO)5(g) → Ru(s) + 5 CO(g)", "steps": [{"step": "Ru(CO)5(g) → Ru(CO)5*", "values": "as above"}, {"step": "Ru(CO)5* → Ru(CO)3* + 2 CO*, with no saddle by assumption", "values": "as above"}, {"step": "Ru(CO)3* → Ru(CO)2* + CO*", "values": "as above"}, {"step": "Ru(CO)2* → Ru(CO)* + CO*", "values": "as above"}, {"step": "Ru(CO)* → Ru* + CO*", "values": "as above"}, {"step": "CO* → CO(g)", "times": "5", "values": "as above"}, {"step": "Ru* → Ru(s)", "values": "as above"}]}, "by_thermodynamics": {"about": "Each reactant's most favourable overall reaction by itself or with the film, whatever its rate, among the calculated solids and this network's gases, by rev-vdW-DF2's free energy at 300 °C.", "Ru(CO)5": {"reaction": "5/2 RuSi(s) + Ru(CO)5(g) → 5/2 SiO2(s) + 7/2 Ru(s) + 5 C(s)", "electronic energy, and free energy at 200, 300 and 400 °C with each gas at 1 bar, in eV": {"rev-vdW-DF2": [-12.07, -10.03, -9.64, -9.24], "r²SCAN+rVV10": [-13.09, -11.05, -10.66, -10.26], "optB88-vdW": [-12.93, -10.88, -10.49, -10.1], "RPBE": [-8.75, -6.7, -6.31, -5.91]}, "agreement": "The functionals agree on the sign at 300 °C, where they differ by up to 4.35 eV, or 47% of its mean size."}, "SiH4": {"reaction": "2 RuSi(s) + SiH4(g) → Ru2Si3(s) + 2 H2(g)", "electronic energy, and free energy at 200, 300 and 400 °C with each gas at 1 bar, in eV": {"rev-vdW-DF2": [-0.82, -1.31, -1.4, -1.49], "r²SCAN+rVV10": [-0.67, -1.16, -1.25, -1.34], "optB88-vdW": [-0.82, -1.3, -1.39, -1.49], "RPBE": [-0.56, -1.05, -1.14, -1.23]}, "agreement": "The functionals agree on the sign at 300 °C, where they differ by up to 0.26 eV, or 20% of its mean size."}}, "decomposition_in_the_gas": {"method": "Single points in Gaussian bases in our DFT code, on PBE0-D3(BJ) structures, for the single steps that a search with the learned potential OrbMol-v2 found likeliest. Saddles have transition-state theory's rates, and bonds that break without one a ceiling, from rejoining at every collision. The rates are for 10 Pa of the vapour in 100 Pa of N2, and are forward ones alone, so less is lost where the products rejoin. Surfaces, chains and routes of several steps aren't counted, and can be far faster. Against 5 measured rates of silanes' and aluminium alkyls' eliminations at high pressure, the rates were off by a mean factor of 18.1 in ωB97M-V, 19.8 in PBE0-D3(BJ) and 86.0 in r²SCAN-D4. As free-energy barriers, in ωB97M-V, 8 differences between them of over 0.2 eV (0.68 on average) were 29% off, and 100% had the right sign. So ωB97M-V missed our pass mark (tenfold, with differences under 50% off and 85% right in sign). No transition metal's rate was checked, nor the slowing at low pressure. These rates aren't in the simulation.", "Ru(CO)5": {"fastest_at_400_°C": "Ru(CO)5 → Ru(CO)4 + CO", "log10 of a ceiling on the calculated channels' forward rate per second at 200, 300 and 400 °C": {"ωB97M-V": [3.6, 5.0, 5.8], "PBE0-D3(BJ)": [2.6, 4.4, 5.4], "r²SCAN-D4": [2.2, 4.2, 5.2], "ωB97M(2)": [2.8, 4.5, 5.4], "CCSD(T)": [3.7, 5.1, 5.8]}}, "SiH4": {"fastest_at_400_°C": "SiH4 → SiH2 + H2", "doubts": ["This molecule is one of the check's. At 837 °C and high pressure, ωB97M-V's rate for single molecules is 7.4 times too slow."], "log10 of the calculated channels' forward rate per second at 200, 300 and 400 °C": {"ωB97M-V": [-13.9, -9.4, -6.3], "PBE0-D3(BJ)": [-14.8, -10.2, -6.9], "r²SCAN-D4": [-15.2, -10.5, -7.2], "ωB97M(2)": [-14.9, -10.2, -7.0], "CCSD(T)": [-14.4, -9.8, -6.7]}}}}, "simulated_growth": {"about": "Simulated every 25 °C. Growth is the metal's atoms a nm² in the last cycle, and counts from 0.15. It's unlimited, as in chemical vapour deposition, if it's over 30 or if a dose of the precursor by itself still deposits over a quarter as much after 200 to 1,900 s of it, on the shared steps, which lack any traps or routes that this cycle's add. That deposit may then still be changing, by tenfold or more. What one reactant deposits otherwise is named at about that share, and etching is a net loss of the metal. Such rates assume an endless supply of gas. Self-limited growth needn't be saturated, since the cycle may clear the residues that stop a reactant by itself. A window is where growth is self-limited, the metal's share of the deposit is within 9 at.% of the film's, the precursor doesn't go on depositing with its residues, and no foreign solid is named. One is named only if it's favoured at the end of every dose (in unlimited growth, of the precursor's), among the elements and the incomplete set of compounds, nearly all binary, that were calculated. The face also has to hold over one atom a nm² of each of its foreign elements, even if only in whole ligands, so a solid may be favoured within a window too. Of several, the one that gains most for each of its atoms is named, though another may be more stable. All four functionals put every checked deposition from a halide, a carbonyl or RuO4 too far uphill, by about half of its enthalpy's mean size, so a lack of growth, or etching, may be false even where they agree.", "doubt": "Any metal from the precursor by itself grows at this compound face's rates, though it would soon cover the face, so such growth may be false. The precursor's carbon has no sink in the model's main runs, so any that stays shuts the face, and limits the growth by assumption. A lack of deposition by the precursor alone, or a window's upper end, is therefore no sign that it's stable. In the other limit, if its carbon can also become graphite with no barrier, which may be too easy, the precursor alone first goes on depositing at 100 °C in rev-vdW-DF2. Only bare C atoms and chains become graphite, so any other fragments can jam the face, and delay that by over 100 K.", "rev-vdW-DF2": {"outcomes": {"50 to 75 °C": "no growth of RuSi", "100 °C": "unlimited growth, off the film's composition, with solid SiC favoured", "125 to 275 °C": "unlimited growth, off the film's composition, with solid C favoured", "300 °C": "unlimited growth, off the film's composition", "325 to 550 °C": "unlimited growth, off the film's composition, with solid C favoured", "575 to 650 °C": "unlimited growth, off the film's composition"}, "°C": [100, 150, 200, 250, 300, 350, 400], "Ru in a cycle": [1.3, 19, 260, 2800, 22000, 110000, 130000], "Si in a cycle": [1.9, 29, 400, 4300, 33000, 170000, 200000], "Ru from the precursor alone, with no sink for its carbon": [0.74, 19, 260, 2800, 22000, 110000, 130000], "Ru from the precursor alone, if its residues can form solids, and its carbon graphite, with no barrier": [0.74, 19, 260, 2800, 22000, 110000, 130000], "C left in broken ligands by its first dose": [0, 0, 0, 0, 0, 0, 0], "at_75_°C_where_the_cycles_give_no_growth": {"left_on_each_nm2": {"Si*": 14, "Ru(CO)2*": 2.3, "Ru(CO)3*": 0.95, "CO*": 0.15}, "most_limiting_step": "CO* → CO(g), in the dose and purge of Ru(CO)5. Its barrier on the bare face is 1.77 eV. Made ten times faster both ways, it raises the growth a few cycles later from 0.1 to 0.42, the most of 11 tried that pile up no residue. Over the last 20 of 200 more cycles the mean growth is 0.42 with that haste, and 0.1 without."}}, "r²SCAN+rVV10": {"outcomes": {"50 to 75 °C": "no growth of RuSi", "100 °C": "unlimited growth, off the film's composition", "125 °C": "unlimited growth, off the film's composition, with solid SiC favoured", "150 to 300 °C": "unlimited growth, off the film's composition, with solid C favoured", "325 °C": "unlimited growth, off the film's composition", "350 to 600 °C": "unlimited growth, off the film's composition, with solid C favoured", "625 to 650 °C": "unlimited growth, off the film's composition"}, "°C": [100, 150, 200, 250, 300, 350, 400], "Ru in a cycle": [0.26, 6.4, 78, 860, 7100, 43000, 130000], "Si in a cycle": [0.39, 9.6, 120, 1300, 11000, 65000, 200000], "Ru from the precursor alone, with no sink for its carbon": [0.13, 5.1, 78, 860, 7100, 43000, 130000], "Ru from the precursor alone, if its residues can form solids, and its carbon graphite, with no barrier": [0.13, 5.1, 78, 860, 7100, 43000, 130000], "C left in broken ligands by its first dose": [0, 0, 0, 0, 0, 0, 0], "at_75_°C_where_the_cycles_give_no_growth": {"left_on_each_nm2": {"Si*": 14, "Ru(CO)2*": 3.3, "Ru(CO)3*": 0.19}, "most_limiting_step": "CO* → CO(g), in the dose and purge of Ru(CO)5. Its barrier on the bare face is 1.87 eV. Made ten times faster both ways, it raises the growth a few cycles later from 0.02 to 0.056, the most of 12 tried that pile up no residue. Over the last 20 of 200 more cycles the mean growth is 0.056 with that haste, and 0.02 without."}}, "optB88-vdW": {"outcomes": {"50 °C": "no growth of RuSi", "75 °C": "unlimited growth, off the film's composition", "100 °C": "unlimited growth, off the film's composition, with solid SiC favoured", "125 to 250 °C": "unlimited growth, off the film's composition, with solid C favoured", "275 to 300 °C": "unlimited growth, off the film's composition", "325 to 525 °C": "unlimited growth, off the film's composition, with solid C favoured", "550 to 650 °C": "unlimited growth, off the film's composition"}, "°C": [100, 150, 200, 250, 300, 350, 400], "Ru in a cycle": [1.5, 28, 390, 4200, 31000, 130000, 130000], "Si in a cycle": [2.3, 42, 590, 6200, 47000, 200000, 200000], "Ru from the precursor alone, with no sink for its carbon": [1.0, 28, 390, 4200, 31000, 130000, 130000], "Ru from the precursor alone, if its residues can form solids, and its carbon graphite, with no barrier": [1.0, 28, 390, 4200, 31000, 130000, 130000], "C left in broken ligands by its first dose": [0, 0, 0, 0, 0, 0, 0], "at_50_°C_where_the_cycles_give_no_growth": {"left_on_each_nm2": {"Si*": 14, "Ru(CO)2*": 2.9, "Ru(CO)3*": 0.51}, "most_limiting_step": "CO* → CO(g), in the dose and purge of Ru(CO)5. Its barrier on the bare face is 1.72 eV. Made ten times faster both ways, it raises the growth a few cycles later from 0.014 to 0.038, the most of 14 tried that pile up no residue. Over the last 20 of 200 more cycles the mean growth is 0.038 with that haste, and 0.014 without."}}, "RPBE": {"outcomes": {"50 °C": "no growth of RuSi", "75 to 650 °C": "unlimited growth, off the film's composition"}, "°C": [100, 150, 200, 250, 300, 350, 400], "Ru in a cycle": [3.8, 29, 170, 610, 1300, 840, 560], "Si in a cycle": [5.7, 44, 260, 910, 1900, 1300, 830], "Ru from the precursor alone, with no sink for its carbon": [2.3, 29, 170, 610, 1300, 840, 560], "Ru from the precursor alone, if its residues can form solids, and its carbon graphite, with no barrier": [2.3, 29, 170, 610, 1300, 840, 560], "C left in broken ligands by its first dose": [0, 0, 0, 0, 0, 0, 0], "at_50_°C_where_the_cycles_give_no_growth": {"left_on_each_nm2": {"Si*": 12, "Ru(CO)2*": 3.5, "CO*": 0.069}, "most_limiting_step": "Ru(CO)* → Ru* + CO*, in the dose and purge of SiH4. Its barrier on the bare face is 0.70 eV. Made ten times faster both ways, it raises the growth a few cycles later from 0.086 to 0.2, the most of 13 tried that pile up no residue. Over the last 20 of 200 more cycles the mean growth is 0.2 with that haste, and 0.086 without. It makes a bare adatom, which real growth may not need."}}, "rev-vdW-DF2, if every adsorbate crowds every other": {"50 to 650 °C": "no growth of RuSi"}}, "one_simulated_cycle": {"about": "Cycle 5 of rev-vdW-DF2's simulation at 100 °C, on each nm². Only the largest amounts are given.", "doses": [{"dose": "Ru(CO)5", "gases_given_off_less_taken_up": {"CO(g)": 6.3, "Ru(CO)5(g)": -1.3}, "left_after_its_purge": {"Si*": 13, "Ru(CO)2*": 2.3, "CO*": 0.85, "Ru(CO)3*": 0.6}, "change_in_solids": {"Ru2Si3(s)": 0.36}}, {"dose": "SiH4", "gases_given_off_less_taken_up": {"H2(g)": 3.8, "SiH4(g)": -1.9, "CO(g)": 0.025}, "left_after_its_purge": {"Si*": 14, "CO*": 1.7, "Ru(CO)2*": 1.6, "Ru(CO)3*": 0.81}, "change_in_solids": {"Ru2Si3(s)": 0.27}}]}, "simulated_window_up_to_400_°C": {"rev-vdW-DF2": "none", "r²SCAN+rVV10": "none", "optB88-vdW": "none", "RPBE": "none", "agreement": "No functional has one.", "rev-vdW-DF2, if every adsorbate crowds every other": "none"}}